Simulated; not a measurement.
{"formula": "C32H30CoN2O10", "space_group": "P-1", "property": "band gap", "method": {"name": "HSE06, without phonons or spin–orbit coupling", "program": "dft", "known_error": "In our tests on 44 magnetic insulators of 3d metals, HSE06 missed the measured gap, mostly an edge of absorption, by 0.7 eV on average, and was usually too wide."}, "notes": ["Excitations within a partly filled d shell can absorb light far below this gap.", "Coordinates of k are in the reciprocal axes of the conventional cell.", "The remaining notes are on the crystal's structure and ground state.", "r²SCAN+rVV10 can choose the wrong magnetic order, or give one to a crystal that really has none."], "caution": "The crystal's structure or ground state is in some doubt; see the notes after the results.", "structure": {"cell": {"a": 5.332, "b": 10.142, "c": 13.512, "alpha": 94.15, "beta": 100.11, "gamma": 99.21}, "sites": [["N", "2i", 0.0265, 0.9715, 0.8412], ["H", "2i", 0.0555, 0.5132, 0.1623], ["H", "2i", 0.0617, 0.6572, 0.5907], ["H", "2i", 0.1167, 0.1498, 0.5172], ["H", "2i", 0.2171, 0.9168, 0.5073], ["H", "2i", 0.1687, 0.7311, 0.773], ["H", "2i", 0.2575, 0.4723, 0.5197], ["H", "2i", 0.2765, 0.2179, 0.007], ["H", "2i", 0.3459, 0.133, 0.1943], ["H", "2i", 0.3585, 0.165, 0.3793], ["H", "2i", 0.3268, 0.5643, 0.0371], ["H", "2i", 0.4051, 0.0702, 0.859], ["H", "2i", 0.4181, 0.0571, 0.6776], ["H", "2i", 0.5107, 0.7062, 0.1163], ["H", "2i", 0.5072, 0.1344, 0.0067], ["H", "2i", 0.5095, 0.3666, 0.1127], ["Co", "1a", 0, 0, 0], ["C", "2i", 0.0293, 0.9448, 0.6327], ["C", "2i", 0.0295, 0.9347, 0.5218], ["C", "2i", 0.1177, 0.7243, 0.05], ["C", "2i", 0.1806, 0.093, 0.2259], ["C", "2i", 0.1863, 0.1096, 0.3291], ["C", "2i", 0.196, 0.6095, 0.6396], ["C", "2i", 0.2358, 0.0221, 0.8044], ["C", "2i", 0.2436, 0.0127, 0.7024], ["C", "2i", 0.2473, 0.5759, 0.1844], ["C", "2i", 0.2598, 0.6528, 0.7429], ["C", "2i", 0.319, 0.6444, 0.0949], ["C", "2i", 0.3057, 0.5075, 0.5994], ["C", "2i", 0.381, 0.6586, 0.3538], ["C", "2i", 0.4457, 0.5003, 0.2332], ["C", "2i", 0.4399, 0.5984, 0.8078], ["C", "2i", 0.4834, 0.4532, 0.665], ["O", "2i", 0.1155, 0.3289, 0.9647], ["O", "2i", 0.2012, 0.842, 0.0286], ["O", "2i", 0.2286, 0.6754, 0.265], ["O", "2i", 0.3433, 0.1363, 0.0306], ["O", "2i", 0.3946, 0.7306, 0.4306]], "relaxed_in": "r²SCAN+rVV10", "starting_structure": "a measured one from the Crystallography Open Database"}, "values": {"band_gap_eV": 4.06, "gap_type": "direct", "valence_top_at": "zone-boundary point k = (0, 0.5, 0)", "conduction_bottom_at": "zone-boundary point k = (0, 0.5, 0)", "least_direct_gap_eV": 4.06}, "ground_state": {"method": "r²SCAN+rVV10", "program": "dft", "energy_above_hull_meV_per_atom": 169, "band_gap_eV": 1.79, "magnetic_order": "ferromagnetic", "kind_of_order_is_decided_in_this_method": false}, "notes_on_the_results": {"notes": ["Both edges belong to the minority spin.", "The remaining notes are on the crystal's structure and ground state.", "Its volume ends 6% smaller than in the measured structure from which it began. The calculation leaves out thermal and zero-point expansion.", "The magnetic order is undecided, since the lowest states are too close to rank with confidence."]}, "run_times": {"this_property": ["HSE06 single point with band energies (75 atoms, 12 k-points, bands at 4 k-points, spin-polarised): 93 s on 32 vCPUs (AMD EPYC)."]}}